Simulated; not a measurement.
{"material": "amorphous B₄₃N₂₉C₂₈ at 3.231 g/cm³", "family": "covalent amorphous films", "design": {"base": "B", "second": "N", "second_percent": 29, "third": "C", "third_percent": 28, "fourth": null, "fourth_percent": 0, "packing": 95}, "nominal_atomic_percent": {"B": 43.0, "C": 28.0, "N": 29.0}, "method": "One cell of this glass, which learned potentials quenched from the melt and DFT then relaxed. One cell's values scatter about the glass's. Springs hindered gas molecules from forming while it was hot, and where there is Si they also hinder any O from bonding to C or H. The density is an input. So fast a quench leaves far more dangling bonds than a real film has, and the composition may really crystallise or unmix. VASP then calculated the cells in r²SCAN+rVV10 at one k-point, without spin. A cell counts as relaxed if no force is over 0.15 eV/Å. A learned potential proposes how the ions follow a strain or a field, and directions in which it slides are pinned. That can leave one cell's modulus a fifth too high. The moduli are Voigt's averages, an upper bound. Neighbours are counted within 0.4 Å of the sum of their covalent radii but not across four-membered rings, and their means are over the atoms other than hydrogen. The mean bond length averages each kind of bond's median, and leaves out bonds to hydrogen. The formation energy is from the elements' crystals and molecules, whose runs had their own cutoff and k-meshes, with no correction. The electrons' responses are plain r²SCAN's. The spectrum is of independent electrons on a finer mesh, with the empty bands raised by HSE06's shift. The index is at 633 nm, from ε∞ in a finite field, with that spectrum's dispersion. A defect's absorption can pull a cell's index below √ε∞.", "check_against_measurements": {"summary": "Against measurements on deposited films, at their measured densities, this method's mean error, and its root-mean-square error in a change, were: Young's modulus 15% high and 31% (9 cases, and 4 with no value); index 31% high and 76% (10 cases, and 7 with no value); dielectric constant κ 4% low and 23% (13 cases, and 1 with no value). Over amorphous materials of all sorts, they were 1% high and 2% for 50 bond lengths, and 1% high and 13% for 53 coordination numbers. The index did no better than predicting no change. No formation energy or thermal conductivity was compared.", "properties": {"Young's modulus": {"bar": "missed, with an error in a change of 31%, against a bar of 22% and 143% for predicting no change", "least_change_taken_as_resolved": "37%"}, "dielectric constant κ": {"bar": "missed, with an error in a change of 23%, against a bar of 15% and 40% for predicting no change", "least_change_taken_as_resolved": "27%"}, "mean bond length": {"bar": "missed, with an error in a change of 2.7% among films, against a bar of 2% and 22% for predicting no change", "least_change_taken_as_resolved": "4%"}, "mean coordination number": {"bar": "missed, with an error in a change of 13% (15% among films), against a bar of 10% and 69% for predicting no change", "least_change_taken_as_resolved": "17%"}}, "failed": {"refractive index": "an error in a change of 76%, against a bar of 3.5% and 18% for predicting no change"}}, "atoms_in_the_cell": {"B": 43, "C": 28, "N": 29}, "density_g_per_cm3": 3.231, "youngs_modulus_gpa": 641.541, "mean_coordination": 4.04, "mean_bond_length_angstrom": 1.572, "formation_energy_ev_per_atom": -0.177, "pressure_gpa": 20.527, "bulk_modulus_gpa": 360.858, "shear_modulus_gpa": 266.488, "failures": [], "structure_from_the_learned_potential": {"cubic_cell_side_angstrom": 8.529, "positions_angstrom": {"B": [[3.812, 2.011, 6.907], [2.0, 2.076, 6.401], [4.047, 2.248, 4.211], [1.465, 1.378, 4.331], [2.784, 4.518, 6.833], [7.857, 4.367, 6.248], [4.447, 7.599, 7.313], [0.093, 6.102, 0.59], [0.792, 4.906, 7.992], [8.036, 8.461, 2.45], [7.217, 8.103, 1.019], [0.342, 3.851, 1.502], [5.905, 3.057, 7.41], [6.096, 3.043, 2.571], [5.198, 0.792, 2.369], [8.15, 0.426, 5.833], [2.728, 0.464, 2.532], [5.597, 0.972, 5.91], [2.038, 6.437, 2.218], [3.927, 2.087, 0.78], [4.884, 5.868, 7.433], [4.597, 6.777, 2.722], [3.124, 4.771, 0.715], [7.64, 2.82, 0.286], [0.856, 8.503, 1.033], [6.278, 7.998, 4.285], [2.141, 8.121, 5.819], [2.202, 0.227, 7.803], [2.462, 3.703, 2.487], [6.563, 7.21, 6.505], [6.852, 1.868, 4.025], [5.533, 4.551, 0.932], [8.486, 2.737, 5.909], [3.938, 7.911, 1.079], [1.798, 2.545, 0.078], [0.612, 7.755, 3.843], [1.69, 3.805, 4.724], [4.399, 6.669, 5.893], [6.0, 1.012, 8.176], [4.242, 4.832, 6.025], [7.57, 3.446, 4.573], [3.639, 8.142, 3.913], [2.195, 6.721, 8.184]], "C": [[0.372, 6.787, 6.58], [7.246, 6.799, 0.176], [6.498, 4.402, 5.205], [2.439, 5.911, 4.604], [4.945, 5.397, 3.501], [6.283, 0.846, 1.198], [3.748, 4.915, 4.352], [6.424, 6.687, 1.337], [4.981, 6.749, 1.228], [5.467, 3.888, 6.105], [1.302, 6.361, 3.606], [0.183, 5.388, 3.353], [7.345, 6.048, 3.572], [5.745, 4.522, 2.465], [0.511, 5.378, 6.336], [4.518, 5.498, 0.386], [0.937, 3.132, 2.673], [1.807, 5.044, 5.668], [7.022, 4.81, 7.53], [8.28, 5.195, 1.846], [0.368, 3.992, 3.823], [6.179, 5.663, 4.481], [7.078, 2.103, 1.655], [0.694, 1.719, 2.997], [1.153, 0.398, 2.485], [7.108, 1.951, 7.584], [6.509, 6.13, 7.542], [6.893, 5.564, 2.211]], "N": [[3.003, 1.08, 3.921], [1.303, 7.036, 0.884], [2.632, 2.976, 7.248], [7.588, 7.491, 3.63], [7.923, 7.615, 6.363], [4.62, 2.009, 5.65], [1.545, 7.391, 6.997], [7.771, 1.42, 2.85], [5.098, 8.137, 3.372], [3.145, 7.213, 5.057], [4.752, 2.077, 8.088], [2.525, 5.091, 1.977], [1.322, 2.496, 5.282], [3.153, 3.605, 3.972], [5.612, 8.482, 7.083], [0.576, 3.468, 0.108], [5.809, 6.882, 5.252], [8.143, 1.621, 6.682], [5.322, 2.051, 3.303], [2.287, 5.222, 8.077], [1.437, 1.038, 0.142], [2.706, 0.832, 6.566], [0.927, 0.156, 4.997], [3.314, 7.786, 8.268], [6.719, 0.74, 5.01], [3.155, 7.442, 2.483], [3.852, 0.857, 1.567], [6.57, 3.983, 0.031], [3.014, 3.138, 1.093]]}}, "structure_relaxed_by_dft": {"cubic_cell_side_angstrom": 8.529, "positions_angstrom": {"B": [[3.814, 1.994, 6.907], [2.002, 2.051, 6.413], [4.056, 2.254, 4.214], [1.472, 1.384, 4.331], [2.759, 4.461, 6.887], [7.832, 4.359, 6.21], [4.434, 7.607, 7.375], [0.088, 6.09, 0.59], [0.798, 4.839, 8.015], [7.999, 8.472, 2.453], [7.258, 8.137, 0.988], [0.295, 3.795, 1.501], [5.9, 3.033, 7.403], [6.055, 3.066, 2.529], [5.195, 0.817, 2.37], [8.17, 0.41, 5.828], [2.713, 0.474, 2.528], [5.634, 1.008, 5.942], [2.043, 6.438, 2.229], [3.928, 2.096, 0.78], [4.859, 5.814, 7.393], [4.598, 6.794, 2.691], [3.15, 4.759, 0.738], [7.625, 2.803, 0.256], [0.749, 8.5, 1.04], [6.274, 8.013, 4.276], [2.153, 8.13, 5.823], [2.192, 0.221, 7.815], [2.459, 3.711, 2.47], [6.56, 7.187, 6.475], [6.875, 1.895, 4.062], [5.598, 4.601, 0.93], [8.491, 2.706, 5.9], [3.927, 7.928, 1.098], [1.778, 2.512, 0.085], [0.638, 7.778, 3.819], [1.732, 3.778, 4.715], [4.407, 6.634, 5.881], [5.973, 0.996, 8.197], [4.204, 4.85, 6.01], [7.581, 3.457, 4.612], [3.651, 8.167, 3.92], [2.173, 6.707, 8.201]], "C": [[0.376, 6.779, 6.562], [7.236, 6.776, 0.155], [6.488, 4.437, 5.218], [2.449, 5.936, 4.596], [4.94, 5.42, 3.491], [6.283, 0.863, 1.207], [3.751, 4.945, 4.343], [6.455, 6.722, 1.337], [5.008, 6.784, 1.194], [5.461, 3.916, 6.121], [1.301, 6.373, 3.605], [0.182, 5.395, 3.353], [7.344, 6.058, 3.561], [5.738, 4.54, 2.477], [0.509, 5.359, 6.316], [4.537, 5.498, 0.366], [0.955, 3.126, 2.677], [1.774, 5.051, 5.627], [7.056, 4.802, 7.512], [8.272, 5.166, 1.831], [0.362, 4.004, 3.818], [6.176, 5.673, 4.461], [7.079, 2.128, 1.665], [0.695, 1.717, 3.007], [1.15, 0.384, 2.475], [7.093, 1.911, 7.558], [6.516, 6.125, 7.523], [6.891, 5.574, 2.199]], "N": [[3.011, 1.082, 3.925], [1.26, 7.015, 0.881], [2.628, 2.972, 7.248], [7.587, 7.501, 3.614], [7.925, 7.593, 6.33], [4.628, 2.024, 5.66], [1.546, 7.364, 6.974], [7.762, 1.448, 2.867], [5.093, 8.159, 3.366], [3.174, 7.223, 5.072], [4.755, 2.08, 8.091], [2.557, 5.102, 1.995], [1.33, 2.494, 5.294], [3.164, 3.613, 3.984], [5.569, 8.476, 7.066], [0.564, 3.43, 0.093], [5.794, 6.887, 5.236], [8.166, 1.607, 6.683], [5.324, 2.084, 3.311], [2.286, 5.2, 8.09], [1.413, 1.033, 0.13], [2.728, 0.822, 6.582], [0.949, 0.152, 4.993], [3.286, 7.771, 8.3], [6.722, 0.74, 5.015], [3.153, 7.443, 2.485], [3.846, 0.877, 1.57], [6.592, 3.988, 0.024], [3.023, 3.147, 1.087]]}}, "run_times": ["melt and quenches on learned NEPs in LAMMPS, and an anneal on PET-MAD-S 1.6, 6 runs (100 atoms): 6,522 to 7,109 s each on 4 vCPUs (AMD EPYC).", "r²SCAN+rVV10 relaxation in VASP, 5 runs (100 atoms): 316 to 839 s each on 16 vCPUs (AMD EPYC, Intel Xeon).", "r²SCAN response to a field in VASP, 3 runs (100 atoms): 384 to 759 s each on 16 vCPUs (AMD EPYC).", "r²SCAN+rVV10 force constants in VASP, with no result, 2 runs: 346 to 413 s each on 16 vCPUs (AMD EPYC).", "r²SCAN+rVV10 elastic constants in VASP, with no result: 226 s on 16 vCPUs (Intel Xeon).", "HSE06 levels in VASP, 3 runs (100 atoms): 49 to 113 s each on 16 vCPUs (AMD EPYC).", "r²SCAN optical spectrum in VASP, 3 runs (100 atoms): 151 to 179 s each on 16 vCPUs (AMD EPYC, Intel Xeon).", "r²SCAN+rVV10 force constants in VASP (100 atoms): 627 s on 16 vCPUs (AMD EPYC).", "r²SCAN+rVV10 elastic constants in VASP, 4 runs (100 atoms): 530 to 664 s each on 16 vCPUs (AMD EPYC, Intel Xeon)."]}